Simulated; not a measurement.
{"formula": "Na3NpF7", "space_group": "Cm", "property": "band gap", "method": {"name": "HSE06, without phonons or spin–orbit coupling", "program": "dft", "known_error": "We have no test on such magnets, and in our tests on four magnetic dioxides of actinides HSE06 missed the measured gap by 0.3 eV on average."}, "notes": ["The least direct gap is taken within one spin.", "Spin–orbit coupling, which is left out, splits a partly filled f shell, and may change this gap markedly.", "Coordinates of k are in the reciprocal axes of the conventional cell.", "The remaining notes are on the crystal's structure and ground state.", "A partly filled 5f shell has several states in r²SCAN, and a calculation can end in one that is up to 0.1 eV per atom above the lowest, with another gap and another ranking of the magnetic orders.", "The ground state's moments on neptunium are the spins alone, without the orbital moments that spin–orbit coupling brings. The real moments on neptunium, and their order, may be quite different, or they may vanish.", "r²SCAN puts the filled 5f levels of neptunium too high and the empty ones too low, so the real gap may be much wider than r²SCAN's, as it was by 1.5 to 2 eV in our tests of three dioxides.", "r²SCAN can choose the wrong magnetic order, or give one to a crystal that really has none."], "caution": "The crystal's structure or ground state is in some doubt; see the notes after the results.", "values": {"band_gap_eV": 4.2, "gap_type": "indirect, but nearly direct", "valence_top_at": "zone-boundary point k = (0, 1, 0)", "conduction_bottom_at": "zone-boundary point k = (0.5, 0.5, 0)", "least_direct_gap_eV": 4.22, "least_direct_gap_at": "zone-boundary point k = (0, 1, 0)", "band_gap_with_spin_orbit_eV": null}, "structure": {"cell": {"a": 8.148, "b": 7.51, "c": 6.657, "beta": 125.99}, "sites": [["Na", "2a", 0, 0, 0], ["Na", "4b", 0.0677, 0.2275, 0.56], ["Np", "2a", 0.5509, 0, 0.0088], ["F", "2a", 0.2293, 0, 0.8828], ["F", "2a", 0.6565, 0, 0.7569], ["F", "2a", 0.8917, 0, 0.2703], ["F", "4b", 0.1079, 0.2807, 0.2564], ["F", "4b", 0.4202, 0.2364, 0.7609]], "relaxed_in": "r²SCAN", "starting_structure": "a calculated one from the Alexandria database"}, "ground_state": {"method": "r²SCAN", "program": "dft", "energy_above_hull_meV_per_atom": 33, "band_gap_eV": 1.87, "band_gap_with_spin_orbit_eV": 1.58, "magnetic_order": "ferromagnetic", "kind_of_order_is_decided_in_this_method": false}, "notes_on_the_results": {"notes": ["Both edges belong to the majority spin.", "HSE06 with spin–orbit coupling isn't set up here for magnets. The change that the coupling makes in r²SCAN would leave a gap of 3.91 eV, but what it does to this partly filled shell there needn't hold in HSE06.", "The remaining notes are on the crystal's structure and ground state.", "The magnetic order is undecided, since the lowest states are too close to rank with confidence."]}, "run_times": {"this_property": ["HSE06 single point with band energies, 2 runs (11 atoms, 45 k-points, bands at 7 k-points, spin-polarised): 3.5 to 4.7 min each on 16 vCPUs (Intel Xeon).", "PBEsol+U single point, 2 runs (11 atoms, 16 k-points, spin-polarised): 5 to 44 s each on 4 vCPUs (Intel Xeon).", "PBEsol+U search for the lowest filling of the orbitals (11 atoms, 16 k-points, spin-polarised, light settings): 64 s on 4 vCPUs (Intel Xeon).", "Together these used 2.3 vCPU-hours."]}}